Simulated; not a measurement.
{"formula": "Ag2Au8Ge", "space_group": "P4/mmm", "property": "plasma frequency and Fermi velocity", "method": {"name": "r²SCAN", "program": "The DFT code and BoltzTraP2 26.3.1", "known_error": "In our tests on 28 metals, its plasma frequencies missed the measured ones by 13% in the median and were mostly too high, most of all in the magnets Fe and FeSn, at 1.7 and 2.6 times the measured."}, "notes": ["BoltzTraP2 interpolated the bands from 4496 irreducible k-points. The sums over the Fermi surface are at 300 K, without spin–orbit coupling. The plasma frequency is Drude's, unscreened. All electrons are taken to have one mean free path λ, which isn't calculated. Correlations that make electrons heavier are left out."], "structure": {"cell": {"a": 4.149, "c": 11.49}, "sites": [["Ag", "2g", 0, 0, 0.3228], ["Au", "2e", 0, 0.5, 0.5], ["Au", "2h", 0.5, 0.5, 0.3241], ["Au", "4i", 0, 0.5, 0.1429], ["Ge", "1a", 0, 0, 0]], "relaxed_in": "r²SCAN", "starting_structure": "a calculated one from the Alexandria database"}, "values": {"plasma_frequency_eV": 7.16, "rms_fermi_velocity_1e5_m_per_s": 10.6, "resistivity_times_mean_free_path_1e-16_ohm_m2": 10.5, "lowest_plasma_frequency_eV": 7.0, "highest_plasma_frequency_eV": 7.25, "resistivity_times_mean_free_path_along_best_axis_1e-16_ohm_m2": 10.2, "resistivity_times_mean_free_path_along_worst_axis_1e-16_ohm_m2": 11.3}, "ground_state": {"method": "r²SCAN", "program": "dft", "energy_above_hull_meV_per_atom": 47, "magnetic_order": "none"}, "notes_on_the_results": {"notes": ["The plasma frequency is 7.25 eV in the ab plane and 7.00 along c, with a root mean square of 7.16. On their own k-mesh, these sums have 0.32 states per eV and atom at the Fermi level.", "The resistivity times λ is 10.2 × 10⁻¹⁶ Ω m² in the ab plane and 11.3 along c, with a harmonic mean of 10.5."]}, "run_times": {"this_property": ["r²SCAN single point with band energies (11 atoms, 256 k-points, bands at 50 k-points): 46 s on 4 vCPUs (Intel Xeon).", "r²SCAN single point with band energies, 17 runs (11 atoms, 256 k-points): from 10 s (bands at 105 k-points) to 43 s (bands at 750 k-points) on 16 vCPUs, summing to 6.6 min.", "BoltzTraP2, band interpolation and Boltzmann transport, 5 runs (11 atoms): from 14 s (7 bands, 50 irreducible k-points) to 33 s (8 bands, 1,632 irreducible k-points) on 4 vCPUs (AMD EPYC), summing to 1.8 min.", "BoltzTraP2, band interpolation and Boltzmann transport (11 atoms, 8 bands, 4,496 irreducible k-points): 2.0 min on 32 vCPUs (AMD EPYC).", "Together these used 3.0 vCPU-hours."]}}